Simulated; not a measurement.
{"property": "formation energy and charge levels of a defect in a 2D semiconductor or insulator", "host": "monolayer MoS₂ (2H) under 4% biaxial tension", "formula": "MoS2", "defect": "Br on a site of S", "symbol": "Br_S", "series": ["Atoms on a site of S, in monolayer MoS₂ under 4% biaxial tension, with what is put in changing", "Br_S in monolayer MoS₂, with the biaxial strain changing"], "method": "Plane-wave PAW DFT in our DFT code, on a free-standing monolayer that repeats only in its plane, with no symmetry and no vibrations. r²SCAN+rVV10 made 56 rough relaxations in a cell of 48 sites at one k-point, from different sites, remade bonds, random moves and net spins, and from the lowest neutral shapes among 120 relaxations in a learned potential. The search had no starts from the learned potential PET-MAD. In 3,051 other cases its starts gave a neutral form over 0.1 eV (4% of a typical gap) below the other first starts' in 1.0%, and such a form of another defect in 2.4%. That test covered only neutral states. r²SCAN+rVV10 relaxed the lowest few at each charge in the main cell of 108 sites at Γ, and HSE06, which has no dispersion here, relaxed the lowest few of those, and each charge's shape at the next. r²SCAN+rVV10 also tried HSE06's lowest. rev-vdW-DF2 relaxed only r²SCAN+rVV10's lowest, or failing that HSE06's. Each of these three functionals has its own lattice, which is strained and held. Forces were brought under 0.025 eV/Å. The charges from −2 to +2 were tried. The screened hybrid is a single point on HSE06's structure. It is r²SCAN with a share of exact exchange that follows the sheet's calculated screening, from 5% at short range to 100% at long range. Spin–orbit coupling is only in the values that name it, which are single points with any moment along the normal. Each listed charge's lowest state in the main cell was tested by our DFT code's search for lower electronic states. A charged cell is corrected to a lone defect by our own form of the dielectric-slab correction (after Komsa and others, Phys. Rev. X 4, 031044), with r²SCAN+rVV10's static polarisabilities and the far atoms' potentials.", "lab_check_and_known_error": "This kind missed its lab check for levels, sites and ionisation energies, and passed it for the type of doping. The levels were measured by tunnelling in Mo and W dichalcogenides on substrates, while these sheets are free, and are themselves uncertain by 0.1 to 0.35 eV. With spin–orbit shifts added, HSE06's one-electron levels missed 21 measured depths by 0.30 eV on average (14% of the gap, against a mark of 10%), mostly by being shallower, and ordered 87% of clearly different pairs rightly. Its charge transition levels missed 12 by 0.29 eV (15%), the screened hybrid's by 0.27 (14%), and both ordered only 55% rightly. HSE06 had the measured type of doping in 24 of 26 cases, and the site, shape or spin in 10 of 14, some of them measured on thicker crystals, and two hosts' ionisation energies missed by 3% on average. Before doubtful measurements were set aside those were 25 of 29, 10 of 15 and, for three hosts, 6%. No formation energy was checked against a measurement. In r²SCAN+rVV10, and mostly in Mo and W dichalcogenides, a cell about twice as large moved formation energies and levels by 0.02 eV on average (under 1% of the mean energy or gap), though a shallow carrier's can move by 0.2. In that functional VASP repeated 49 formation energies to 0.02 eV on average (0.7% of their mean size), and 99 levels to under 0.01 eV (0.3% of the gap). In 59 cases from across this kind, a search with three times the starts found an HSE06 state that was over 0.1 eV lower (4% of a typical gap) at 10 of 195 charges, by up to 0.85 eV, though at none in a Mo or W dichalcogenide.", "definitions": "A defect counts as named while its guests stay near their sites and no other atom leaves its own by most of a bond. Other defects of the same atoms, such as swaps, weren't searched in full. Charge transition levels are thermodynamic, between the lowest shapes and spins found at each charge, and include the weakly screened energy of charging a sheet in vacuum. Of the band gaps, only the screened hybrid's and G₀W₀'s have that energy too, so a level just beyond another method's edge (a negative depth) can be inside a free sheet's gap. The screened hybrid's depths can be a few tenths of an eV too large, as its gap is mostly wider than G₀W₀'s and lacks spin–orbit coupling. A substrate or a dielectric would narrow the gap, and make donors and acceptors shallower. A carrier spreads over the cell if its mean weight on the outer half of the atoms is over 60% of that on all. A charge that is only such a carrier isn't counted, and a method that doesn't hold a charge has no value for its levels. A defect that is positive at mid-gap acts as a donor, and one that is negative as an acceptor, while a neutral one may still be a deep trap. There two charges are given where a level lies within 0.1 eV, and a neutral defect's spread carrier counts as given up. The screening length is 2π times the in-plane polarisability. One-electron levels are Kohn–Sham eigenvalues above that method's valence band, aligned by the far atoms with no charge correction. They're among the ten bands on either side of the last filled one, less those that spread over the cell. Without spin or spin–orbit coupling each holds two electrons. HSE06's solid reservoirs have r²SCAN+rVV10's cells, which are scaled to its own minimum unless they hold layers, chains or molecules. In a limit that is rich in one of the host's elements, the monolayer sets the other's, and no further compound is considered. A method in which the monolayer is unstable against its elements has no such limits. Heights count from the bent sheet, and nearest atoms are in Å from the defect's middle, with z along the normal. Moments are Hirshfeld's. A small v is a vacancy.", "notes": ["At the charge +2, r²SCAN+rVV10 didn't hold a further hole at the defect.", "At the charge -1, r²SCAN+rVV10 didn't hold a further electron at the defect.", "At the charge -2, r²SCAN+rVV10 didn't hold a further electron at the defect."], "host_values": {"lattice_constants_Å": {"HSE06": [3.276], "r²SCAN+rVV10": [3.299], "rev-vdW-DF2": [3.297]}, "bonds_in_HSE06_Å": {"Mo–S": [2.42]}, "band_gap_eV": {"HSE06": 1.29, "screened hybrid": 1.76, "r²SCAN+rVV10": 0.88, "rev-vdW-DF2": 0.9, "r²SCAN+rVV10 with spin–orbit coupling": 0.88}, "valence_band_from_the_vacuum_eV": {"HSE06": -6.16, "screened hybrid": -6.36, "r²SCAN+rVV10": -5.9, "rev-vdW-DF2": -5.94, "r²SCAN+rVV10 with spin–orbit coupling": -5.9}, "static_screening_length_in_r²SCAN+rVV10_Å": 46.4, "formation_energy_eV_per_formula_unit": {"HSE06": -2.77, "r²SCAN+rVV10": -2.63, "rev-vdW-DF2": -2.54}}, "formation_energy_when_neutral_eV": {"caution": "Some of these results are doubtful; see the notes after them.", "from solid Br (Cmce) and α-S": {"HSE06": 1.31, "r²SCAN+rVV10": 1.24, "rev-vdW-DF2": 1.36}, "on the two limits": "They are lower bounds, since a guest's own compounds with the host's elements may form first, which can raise them by several eV.", "Mo-rich, with Br from solid Br (Cmce)": {"HSE06": -0.08, "r²SCAN+rVV10": -0.08, "rev-vdW-DF2": 0.09}, "S-rich, with Br from solid Br (Cmce)": {"HSE06": 1.31, "r²SCAN+rVV10": 1.24, "rev-vdW-DF2": 1.36}, "notes_on_the_results": {"caution": ["The defect overlaps its images, so this value depends on the cell's size. In r²SCAN+rVV10 it moves by +0.15 eV from Γ to the zone's boundary. In r²SCAN+rVV10 and rev-vdW-DF2 a carrier spreads over the cell, unlike in HSE06."]}}, "charge_with_the_Fermi_level_at_mid_gap": {"HSE06": "+1", "screened hybrid": "+1", "r²SCAN+rVV10": "+1", "rev-vdW-DF2": "+1"}, "charges_stable_within_the_gap": {"HSE06": [1, 0], "screened hybrid": [1, 0]}, "charge_transition_levels": [{"transition": "(+1/0)", "caution": "Some of these results are doubtful; see the notes after them.", "from_the_vacuum_eV": {"HSE06": -5.39, "screened hybrid": -5.34, "r²SCAN+rVV10": -5.45, "rev-vdW-DF2": -5.43, "r²SCAN+rVV10 with spin–orbit coupling": -5.45}, "above_the_valence_band_eV": {"HSE06": 0.76, "screened hybrid": 1.02, "r²SCAN+rVV10": 0.45, "rev-vdW-DF2": 0.51, "r²SCAN+rVV10 with spin–orbit coupling": 0.45}, "below_the_conduction_band_eV": {"HSE06": 0.52, "screened hybrid": 0.74, "r²SCAN+rVV10": 0.43, "rev-vdW-DF2": 0.4, "r²SCAN+rVV10 with spin–orbit coupling": 0.43}, "notes_on_the_results": {"caution": ["The defect overlaps its images, so this value depends on the cell's size. In r²SCAN+rVV10 it moves by +0.15 eV from Γ to the zone's boundary. In r²SCAN+rVV10, rev-vdW-DF2 and r²SCAN+rVV10 with spin–orbit coupling a carrier spreads over the cell, unlike in HSE06."]}}], "agreement_of_the_methods": "HSE06, r²SCAN+rVV10 and rev-vdW-DF2 agree on the sign of the formation energy from the elements, and span 0.12 eV, or 9% of the largest. HSE06, screened hybrid, r²SCAN+rVV10 and rev-vdW-DF2 agree on its charge at mid-gap. From the vacuum, the 4 functionals' (+1/0) levels span 0.11 eV, or 9% of HSE06's gap.", "states": [{"charge": 1, "method": "HSE06", "net_spin_μB": 0, "structure": "One Br lies 0.26 Å outwards from a site of S, with 3 Mo at 2.61 Å.", "Bader_charges_e": ["Br -0.38"], "one_electron_levels_in_the_gap_eV": {"HSE06": [], "r²SCAN+rVV10 with spin–orbit coupling": []}, "charge_correction_eV": 0.73, "nearest_atoms": ["Br 0.00 0.00 1.81", "Mo 0.00 -1.95 0.07", "Mo -1.69 0.97 0.07", "Mo 1.68 0.97 0.07", "S 0.00 0.00 -1.36", "S -1.67 2.88 1.54", "S 1.66 -2.88 1.54", "S 3.33 0.00 1.54", "S 1.66 2.88 1.54", "S -3.33 0.00 1.54", "S -1.66 -2.88 1.54"]}, {"charge": 0, "method": "HSE06", "net_spin_μB": 1, "structure": "One Br lies 0.27 Å outwards from a site of S, with 3 Mo at 2.62 and 2.67 (×2) Å.", "largest_moments_μB": ["Mo 0.51", "Mo 0.51", "Mo -0.25", "Mo -0.08", "Mo -0.05", "Mo -0.05", "Mo 0.05"], "Bader_charges_e": ["Br -0.41"], "one_electron_levels_in_the_gap_eV": {"HSE06": ["0.72: up, filled, 75% on Mo, 20% on S"], "r²SCAN+rVV10 with spin–orbit coupling": []}, "nearest_atoms": ["Br 0.00 0.00 1.82", "Mo 0.00 -1.96 0.07", "Mo -1.75 0.96 0.05", "Mo 1.75 0.96 0.05", "S 0.00 0.01 -1.35", "S 1.66 -2.89 1.54", "S -1.67 -2.89 1.54", "S -1.67 2.88 1.53", "S 1.67 2.88 1.53", "S -3.35 -0.02 1.54", "S 3.35 -0.02 1.54"]}], "run_times": ["r²SCAN+rVV10 single point in our DFT code (48 atoms): 20 s on 4 vCPUs (AMD EPYC).", "r²SCAN+rVV10 rough relaxations of the search, up to eight in turn, in our DFT code, 15 runs (48 atoms): 32 to 1,411 s each on 4 vCPUs (AMD EPYC 9755).", "relaxations with a learned potential, and not DFT (48 atoms): 2 s on one shared H100.", "r²SCAN+rVV10 single point in our DFT code, 4 runs (108 atoms): 23 to 112 s each on 16 vCPUs (AMD EPYC, AMD EPYC 9755).", "r²SCAN+rVV10 relaxation in our DFT code, 8 runs (108 atoms): 64 to 380 s each on 16 vCPUs (AMD EPYC 9755, Intel Xeon 6975P-C).", "HSE06 single point in our DFT code (108 atoms): 11 s on one H200.", "HSE06 relaxation in our DFT code, 2 runs (108 atoms): 16 to 28 s each on one H100.", "HSE06 search for a lower electronic state in our DFT code, 2 runs (108 atoms): 44 to 45 s each on one H100.", "r²SCAN+rVV10 search for a lower electronic state in our DFT code, 2 runs (108 atoms): 509 to 769 s each on 16 vCPUs (AMD EPYC 9755, Intel Xeon Platinum 8488C).", "screened hybrid single point in our DFT code (108 atoms): 22 s on one H200.", "screened hybrid single point with a search for a lower electronic state in our DFT code, 2 runs (108 atoms): 31 to 91 s each on one H100.", "rev-vdW-DF2 single point in our DFT code (108 atoms): 31 s on 16 vCPUs (AMD EPYC).", "rev-vdW-DF2 relaxation with a search for a lower electronic state in our DFT code, 2 runs (108 atoms): 70 to 278 s each on 16 vCPUs (AMD EPYC 9755).", "r²SCAN+rVV10 spin–orbit single point in our DFT code (108 atoms): 16 s on one H200.", "r²SCAN+rVV10 spin–orbit single point with a search for a lower electronic state in our DFT code, 2 runs (108 atoms): 25 to 50 s each on one H100."]}